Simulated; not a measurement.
{"formula": "KNpN2", "space_group": "C2/m", "property": "lattice thermal conductivity", "of": {"temperature_K": 300}, "method": {"name": "the phonons' Boltzmann equation with three-phonon, four-phonon and isotope scattering but none by spins, and wave-like tunnelling between branches, on forces from r²SCAN", "program": "The DFT code, phono3py 4.13 and FourPhonon 1.3, with our own scripts for the force constants", "known_error": "In our test of r²SCAN near 300 K on 44 crystals that are bonded in three dimensions, it lay typically 13% above single crystals' measured values and 50% above polycrystals', and one in ten was off by a factor of 2. None of those was a metal or a magnet, or held hydrogen."}, "notes": ["The crystal is taken as perfectly ordered, and any mixing of its elements on one kind of site, as in a solid solution, would usually lower the conductivity, and greatly if their masses differ widely.", "The conductivity is a mean over directions, for the perfect lattice as it is at 0 K, whether or not that survives to this temperature.", "The force constants were fitted to the forces in 140 randomly displaced supercells, with Born charges found by perturbation theory with PBEsol+U, on the crystal as relaxed in that, with a U of 4 eV on Np.", "The forces are those of the antiferromagnetic state that was calculated, at 0 K. Heat that the spins carry is left out, and so is their scattering of phonons. That scattering would lower the lattice's part, above all where the spins are disordered. In our test at 300 K, MnF₂, MnO and MnTe, and NiO and Fe₂O₃ with a U, came out at 0.7 to 1.4 times their measured conductivities, but Cr₂O₃ at 3.4 times.", "The strongest bonds set the cubic forces' share, which says little of a loosely held atom.", "The carriers' medians are weighted by the heat that each mode carries, and that of the free path needn't be the product of the other two. These medians follow whichever modes still carry the heat, so more scattering can raise them.", "The carriers' speed along a direction is only its part that way, and the figures that name no direction are of the mean.", "Branches are counted from the lowest at each wavevector.", "The phonons' mesh has 4,114 wavevectors, and a listed mode's share of the heat is that of all its equivalent wavevectors together. The modes nearest Γ also stand for the longer waves that the mesh misses, so their shares, and those of the lowest frequencies, depend on the mesh.", "Tunnelling between branches is in the conductivity, and is left out of the shares of the heat and of the medians.", "The grains' walls are taken to scatter every phonon. The values by axis within one grain include tunnelling.", "The heat capacity and the diffusivity too are the vibrations' alone.", "Np is taken as one isotope, and the defects that radioactive decay leaves in a real crystal, which lower its conductivity, are left out.", "Wavevectors q are in the reciprocal axes of the conventional cell.", "The vibrations are calculated without spin–orbit coupling, which can shift them with such heavy atoms.", "We haven't tested the vibrations of any compound of Np, Pu, Am or Cm against measurement.", "The remaining notes are on the crystal's structure and ground state.", "A partly filled 5f shell has several states in r²SCAN, and a calculation can end in one that is up to 0.1 eV per atom above the lowest, with another gap and another ranking of the magnetic orders. An order of the 5f electrons can distort a crystal far more here than it really does: in our tests it strained a cubic one by 3.5%.", "The ground state's moments on neptunium are the spins alone, without the orbital moments that spin–orbit coupling brings. The real moments on neptunium, and their order, may be quite different, or they may vanish.", "r²SCAN puts the filled 5f levels of neptunium too high and the empty ones too low, so the real gap may be much wider than r²SCAN's.", "With spin–orbit coupling a gap in r²SCAN is usually too narrow, so it needn't be nearer the real one than the gap without.", "r²SCAN can choose the wrong magnetic order, or give one to a crystal that really has none."], "caution": "Some of these results are doubtful; see the notes after them.", "structure": {"cell": {"a": 5.885, "b": 3.75, "c": 6.518, "beta": 102.9}, "sites": [["K", "2a", 0, 0, 0], ["Np", "2d", 0, 0.5, 0.5], ["N", "4i", 0.2616, 0, 0.6701]], "relaxed_in": "r²SCAN", "starting_structure": "a calculated one, made by putting other elements into a structure from the Materials Project or the Crystallography Open Database and relaxing it with the learned potential PET-OMat"}, "values": {"conductivity_W_per_m_K": 8.9, "conductivity_by_axis_W_per_m_K": {"a": 14, "b": 9.2, "c": 4.4}, "principal_conductivities_W_per_m_K": [3.6, 9.2, 14], "isotopically_pure_conductivity_W_per_m_K": 8.9, "conductivity_in_100_nm_grains_W_per_m_K": 6.3, "conductivity_by_axis_within_one_100_nm_grain_W_per_m_K": {"a": 10, "b": 6.8, "c": 2.8}, "frequency_below_which_heat_is_carried_in_100_nm_grains_cm-1": {"50%": 88, "90%": 283}, "percent_of_heat_by_the_lowest_three_branches_in_100_nm_grains": 67, "lattice_thermal_diffusivity_mm2_per_s": 4.4, "isochoric_heat_capacity_MJ_per_m3_K": 2.0, "heat_carriers": {"median_free_path_nm": 25, "median_speed_km_per_s": 2.6, "median_lifetime_ps": 9.7, "percent_of_heat_capacity_that_carries_half_the_heat": 3.5}, "heat_carriers_along_the_best_direction": {"median_speed_km_per_s": 2.3, "median_lifetime_ps": 8.5, "percent_of_heat_capacity_that_carries_half_the_heat": 2.3}, "heat_carriers_along_the_worst_direction": {"median_speed_km_per_s": 1.7, "median_lifetime_ps": 24, "percent_of_heat_capacity_that_carries_half_the_heat": 0.38}, "frequency_below_which_heat_is_carried_cm-1": {"50%": 76, "90%": 156}, "percent_of_heat_by_frequency_cm-1": {"0 to 50": 31, "50 to 100": 38, "100 to 150": 21, "150 to 200": 2, "200 to 250": 0, "250 to 300": 1, "300 to 350": 2, "over 350": 5}, "percent_of_heat_by_branch": {"1": 20, "2": 26, "3": 28, "4": 11, "5": 6, "6": 2, "7 to 12": 8}, "modes_that_carry_the_most_heat": [{"branch": 3, "at": "q = (1/11, 0, 0)", "equivalent_wavevectors": 2, "frequency_cm-1": 28, "speed_km_per_s": 5.5, "lifetime_ps": 98, "percent_of_heat": 1.9}, {"branch": 3, "at": "q = (0, 1/17, 0)", "equivalent_wavevectors": 2, "frequency_cm-1": 23, "speed_km_per_s": 4.4, "lifetime_ps": 110, "percent_of_heat": 1.4}, {"branch": 3, "at": "q = (0, 0, 1/11)", "equivalent_wavevectors": 2, "frequency_cm-1": 20, "speed_km_per_s": 4.2, "lifetime_ps": 110, "percent_of_heat": 1.1}, {"branch": 3, "at": "q = (1/11, 1/17, −1/11)", "equivalent_wavevectors": 4, "frequency_cm-1": 39, "speed_km_per_s": 5.1, "lifetime_ps": 32, "percent_of_heat": 0.9}, {"branch": 3, "at": "q = (1/11, 0, −1/11)", "equivalent_wavevectors": 2, "frequency_cm-1": 31, "speed_km_per_s": 5.3, "lifetime_ps": 50, "percent_of_heat": 0.9}, {"branch": 3, "at": "q = (1/11, 1/17, 0)", "equivalent_wavevectors": 4, "frequency_cm-1": 38, "speed_km_per_s": 5.1, "lifetime_ps": 30, "percent_of_heat": 0.9}, {"branch": 2, "at": "q = (1/11, 1/17, 0)", "equivalent_wavevectors": 4, "frequency_cm-1": 22, "speed_km_per_s": 2.9, "lifetime_ps": 86, "percent_of_heat": 0.8}, {"branch": 3, "at": "q = (1/11, 0, 1/11)", "equivalent_wavevectors": 2, "frequency_cm-1": 30, "speed_km_per_s": 4.4, "lifetime_ps": 69, "percent_of_heat": 0.7}], "heat_capacity_weighted_anharmonic_linewidth_percent_of_frequency": 1.8, "cubic_forces_at_classical_thermal_displacements_percent_of_harmonic": 15, "four_phonon_percent_of_heat_carrying_phonons_scattering": 7, "tunnelling_percent_of_conductivity": 1}, "ground_state": {"method": "r²SCAN", "program": "dft", "energy_above_hull_meV_per_atom": 0, "magnetic_order": "antiferromagnetic", "kind_of_order_is_decided_in_this_method": false}, "notes_on_the_results": {"notes": ["The direction of the lowest principal value lies 3° from the normal to a and b.", "The conductivity would be 10% higher without four-phonon scattering, and 5% lower in the relaxation-time approximation.", "Our own correction for the longest sound waves, which phono3py's mesh samples poorly, gives 6% of the conductivity.", "By the fitted force constants, the lowest optical mode at Γ is 85 cm⁻¹, moving the atoms mostly along a, with 87% of its kinetic energy on K and 12% on Np; and the lowest mode of the waves that double the cell, at q = (0, 0, 1/2), is 32 cm⁻¹, moving the atoms mostly along a, with 90% of its kinetic energy on Np. Under 40 cm⁻¹ the fit can be off by tens of cm⁻¹, and can hide a weak instability. A mode can be low because its atoms are heavy, so these shares needn't show which atom is held most loosely.", "The fitted force constants give no imaginary phonon.", "Its harmonic spectrum, by frozen waves, isn't settled, since shifts of the atoms by about 0.003 Å changed the energy or the moments by more than harmonic forces allow. So its stability isn't known, and the same may have spoilt the numbers here.", "The remaining notes are on the crystal's structure and ground state.", "The crystal's relaxation began in space group R-3m with 4 atoms in the primitive cell, and didn't keep that symmetry.", "The pattern of the opposed spins is in doubt, since the order that was lowest in rougher runs seems to lack a change of structure by which the ground state gained.", "Against the structure on which the magnetic orders were first compared, the lowest one's relaxation strains the crystal by up to 6.4% and shifts atoms by up to 0.24 Å."]}, "run_times": {"this_property": ["Drawing of randomly displaced supercells: 2 s on 4 vCPUs (AMD EPYC).", "r²SCAN single point, 131 runs (spin-polarised): from 1.7 min (24 atoms, 18 k-points) to 46 min (40 atoms, 2×2×2 k-mesh) on 16 vCPUs, summing to 21 h.", "r²SCAN single point, 13 runs (24 atoms, 12 k-points, spin-polarised): 4.2 to 17 min each on 4 vCPUs (Intel Xeon), summing to 2.1 h.", "r²SCAN single point, with its SCF unconverged, 4 runs (spin-polarised): from 3.1 min (32 atoms, 12 k-points) to 7.5 min (40 atoms, 12 k-points) on 16 vCPUs (Intel Xeon), summing to 21 min.", "r²SCAN single point, with its SCF unconverged (24 atoms, 12 k-points, spin-polarised): 9.7 min on 4 vCPUs (Intel Xeon).", "PBEsol+U single point, 5 runs (8 atoms, spin-polarised): from 14 s (48 k-points, light settings) to 56 s (315 k-points) on 4 vCPUs (Intel Xeon), summing to 2.4 min.", "PBEsol+U search for the lowest filling of the orbitals, 2 runs (8 atoms, 30 k-points, spin-polarised, light settings): 13 to 62 s each on 4 vCPUs (Intel Xeon).", "PBEsol+U relaxation (8 atoms, 72 k-points, spin-polarised, 10 steps): 3.9 min on 4 vCPUs (Intel Xeon).", "PBEsol+U single point with band energies (8 atoms, 315 k-points, bands at 139 k-points, spin-polarised): 25 s on 16 vCPUs (Intel Xeon).", "PBEsol+U single point with band energies (8 atoms, 315 k-points, bands at 33 k-points, spin-polarised): 52 s on 4 vCPUs (Intel Xeon).", "PBEsol+U DFPT permittivity and Born charges with their ground state (8 atoms, 120 k-points, 160-point k-mesh for the field's response in a reduced basis, 1,344-point k-mesh for the sum of the electric susceptibility, spin-polarised): 3.4 min on 16 vCPUs (Intel Xeon).", "phono3py and FourPhonon, phonon Boltzmann transport with three-phonon scattering and randomly sampled four-phonon processes, after a fit of force constants to given forces (4 atoms, 4,114 three-phonon q-points): 6.8 min on 16 vCPUs (Intel Xeon).", "Together these used 359 vCPU-hours."]}}